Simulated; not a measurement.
{"formula": "NaCaMnCl5", "space_group": "C2/c", "property": "effective masses", "method": {"name": "r²SCAN+U+rVV10 without spin–orbit coupling or phonons, as the bare bands' conductivity masses, averaged over each edge's carriers at 300 K", "program": "The DFT code and BoltzTraP2 26.3.1"}, "notes": ["A carrier's mass is the harmonic mean over directions.", "The distance to the next band is the least at one k-point, among the states within 0.1 eV of the edge.", "The moments are held in their order, which a real crystal may have lost at 300 K. Another order, even of nearly the same energy, can halve or double a heavy mass.", "Values are capped at 50 mₑ. A heavier mass is only rough, and the interpolation's noise can make it far too light.", "These masses can depend strongly on the U, and with the same U two codes differed by a quarter in one of our tests. Real carriers in such a crystal may hop as small polarons, which are left out.", "The remaining notes are on the crystal's structure and ground state.", "In our tests on five chlorides and bromides, the gap in r²SCAN with a U was up to 1.5 eV too narrow.", "r²SCAN+U+rVV10 can choose the wrong magnetic order, or give one to a crystal that really has none."], "caution": "Some of these results are doubtful; see the notes after them.", "structure": {"cell": {"a": 8.533, "b": 11.556, "c": 9.504, "beta": 112.45}, "sites": [["Na", "4e", 0, 0.3486, 0.25], ["Ca", "4a", 0, 0, 0], ["Mn", "4e", 0, 0.6812, 0.25], ["Cl", "4e", 0, 0.1063, 0.25], ["Cl", "8f", 0.1508, 0.1981, 0.6453], ["Cl", "8f", 0.1682, 0.4441, 0.947]], "relaxed_in": "r²SCAN+U+rVV10 (U = 1.7 eV on Mn)", "starting_structure": "a calculated one from the Alexandria database"}, "values": {"electron_mass_mₑ": 1.1, "electron_masses_by_direction_mₑ": {"along b": 1.1, "at 3° from [10−1]": 1.1, "at 10° from [101]": 1.2}, "electron_density_of_states_mass_mₑ": 0.79, "effective_density_of_conduction_states_at_300_K_per_cm3": 1.8e+19, "distance_to_the_next_conduction_band_of_its_spin_eV": 0.05, "hole_mass_mₑ": 6.0, "hole_masses_by_direction_mₑ": {"at 5° from [101]": 2.3, "at 11° from [10−1]": 18, "along b": "over 50"}, "hole_density_of_states_mass_mₑ": 6.4, "effective_density_of_valence_states_at_300_K_per_cm3": 4.1e+20, "distance_to_the_next_valence_band_of_its_spin_eV": 0.01}, "ground_state": {"method": "r²SCAN+U+rVV10", "program": "dft", "energy_above_hull_meV_per_atom": 73, "magnetic_order": "antiferromagnetic", "kind_of_order_is_decided_in_this_method": false}, "notes_on_the_results": {"notes": ["Holes: 2.29 mₑ at 5° from [101], 17.6 at 11° from [10−1] and 150 along b, with a harmonic mean of 6.00. Their density-of-states mass, with all bands and valleys, is 6.39 mₑ. At the edge's own wavevector, the next band of its spin lies 0.06 eV lower. Among the states within 0.1 eV of the edge, that vertical distance falls to about 0.01 eV.", "The magnetic cell is twice as large as the crystal's primitive cell. That folds the bands, so the next band can be the same one, brought from another wavevector.", "The remaining notes are on the crystal's structure and ground state.", "The magnetic order is undecided, since the lowest states are too close to rank with confidence.", "The gap depends on the order: in r²SCAN+U+rVV10 and on the same k-points, another state, with a net moment of 5.0 μB per formula unit, has a gap that is 0.22 eV narrower."], "on_the_method": {"known_error": "We have no test on magnets or on bands as narrow as its holes', whose masses depend strongly on the functional and the U, and whose real carriers often hop as small polarons."}}, "run_times": {"this_property": ["r²SCAN+U+rVV10 single point with band energies, 7 runs (32 atoms, 48 k-points, spin-polarised): from 88 s (bands at 145 k-points) to 7.3 min (bands at 160 k-points) on 16 vCPUs, summing to 27 min.", "BoltzTraP2, band interpolation and Boltzmann transport (32 atoms, 38 bands, 206 irreducible k-points): 5 s on 4 vCPUs (AMD EPYC).", "Together these used 7.2 vCPU-hours."]}}